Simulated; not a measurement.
{"material": "AlN with Lu on 8.33% of the cation sites, as a (0001) film at 0% biaxial strain", "wanted": "its permittivity, stiffness and piezoelectric constants", "series": ["AlN with 4 X on cation sites, in a cell of 48 formula units, as a film at 0% strain: the element X changes", "AlN with n Lu on cation sites, in a cell of 48 formula units, as a film at 0% strain: the number n changes", "AlN with 4 Lu on cation sites, in a cell of 48 formula units, as a film: the strain changes"], "method": "Plane-wave PAW DFT in our DFT code, at 0 K, in a neutral periodic cell of 48 formula units, Al44Lu4N48, with a smooth cutoff centred at 570 eV (510 in HSE06). Structures were searched with the learned potential PET-MAD, and relaxed on the forces of r²SCAN+rVV10. The cations are in one fixed quasi-random arrangement. The film is a bulk cell with no surfaces, whose plane is held at this strain from the same composition's stress-free wurtzite phase (positive is tensile). Its height is free. Values in r²SCAN, PBEsol and LDA are each relaxed again in that functional, on its own lattice. Gaps are between the last filled and the first empty level on four k-points that include Γ, after a search for lower electronic states, and HSE06's are on the r²SCAN+rVV10 structures. Optical permittivities and Born charges are by perturbation theory, on k-points that our DFT code refines. The ions' harmonic response, the stiffness and the Berry phases are by finite differences on the k-point (¼, ¼, ¼).", "definitions": "Permittivities are relative and at fixed strain, stiffnesses are at fixed field, and piezoelectric constants are the proper ones. All are those of one domain, with no part from moving walls, hopping defects or a change of phase. Axis 3 is c, from a cation to the anion that it bonds along c, and the tensors are averaged about it. d33f = e33/C33 and e31f = e31 − e33·C13/C33 are a clamped film's, kt² = e33²/(e33² + ε₀·ε33·C33), and the sound speed is the longitudinal one at open circuit. Stiffnesses are the slopes of the stress in the strained state, and C13 is that of σ3. The effective polar frequency is that at which one vibration with all the Born charges' strength would give the ions' part of the permittivity. The shifts are means along axis 3, for a field or a strain along it, and linearity is tested only there. Coordinations are Hoppe's effective ones.", "known_errors": ["Mean errors of r²SCAN+rVV10 against measurements at room temperature, with marks that were set beforehand: undoped wurtzites' stiffness, 5% on 15 values (mark 10%); undoped wurtzites' piezoelectric constants, 17% on 6 values (mark 20%); undoped wurtzites' static permittivity, 8% on 5 values (mark 15%); AlScN's stiffness, 5% on 14 values (mark 10%) and 8% on 6 changes with doping (mark 50%); AlScN's piezoelectric constants e, 10% on 11 values (mark 20%) and 22% on 2 changes with doping (mark 50%); AlScN's piezoelectric constants d, 13% on 7 values (mark 30%); d33 in wurtzite alloys other than AlScN, 57% on 4 values (mark 30%), which misses; their gain in d33, 37% on 6 changes with doping (mark 50%); AlN alloys' coupling, 36% on 7 values (mark 30%) and 65% on 2 changes with doping (mark 50%), which misses; AlN alloys' sound speed, 6% on 5 values (mark 7%) and 20% on 3 changes with doping (mark 50%); AlN alloys' static permittivity, 19% on 8 values (mark 20%); wurtzites' optical permittivity, 12% on 11 values (mark 10%) and 37% on 5 changes with doping (mark 50%), which misses.", "For AlN and its alloys alone, the sizes were off by these amounts: static permittivity −35 to +15% (9 values); constants e −13 to +24% (14 values); constants d −22 to +28% (9 values); coupling −4 to +94% (7 values); stiffness −16 to +14% (19 values); optical permittivity −6 to −3% (3 values).", "Most alloys' measured values are films' or resonators', and laboratories differ by up to about half, so that error may not all be the method's. Strained films, GaN's piezoelectric constants and hosts other than AlN, GaN and ZnO weren't checked against measurements.", "Against denser k-meshes, in three alloys, the semilocal permittivities, stiffnesses and e33 moved by 0.2% at most, and the shears' e by under 2%.", "In 8 polar cells VASP, along our DFT code's patterns of shifts, differed on average by 12.6% in the ions' part of ε33, 1.2% in e33 and 0.3% in C33.", "In 12 nitride alloys, the standard deviation between two or three quasi-random arrangements was 0 to 8% in e33, 1 to 12% in d33f and 0 to 5% in ε33."], "phases": {"wurtzite": {"static_permittivity_33": {"r²SCAN+rVV10": 9.93, "r²SCAN": 9.95, "PBEsol": 10.6, "LDA": 10.33}, "static_permittivity_11": {"r²SCAN+rVV10": 8.18, "r²SCAN": 8.2, "PBEsol": 8.7, "LDA": 8.5}, "optical_permittivity_33": {"r²SCAN+rVV10": 4.61, "r²SCAN": 4.59, "PBEsol": 5.03, "LDA": 4.93}, "optical_permittivity_11": {"r²SCAN+rVV10": 4.42, "r²SCAN": 4.4, "PBEsol": 4.8, "LDA": 4.71}, "e33_C_per_m2": {"r²SCAN+rVV10": 1.71, "r²SCAN": 1.65, "PBEsol": 1.78, "LDA": 1.85}, "e31_C_per_m2": {"r²SCAN+rVV10": -0.65, "r²SCAN": -0.63, "PBEsol": -0.68, "LDA": -0.71}, "e15_C_per_m2": {"r²SCAN+rVV10": -0.31, "r²SCAN": -0.29, "PBEsol": -0.33, "LDA": -0.35}, "d33f_pm_per_V": {"r²SCAN+rVV10": 5.17, "r²SCAN": 5.01, "PBEsol": 5.88, "LDA": 5.84}, "e31f_C_per_m2": {"r²SCAN+rVV10": -1.26, "r²SCAN": -1.2, "PBEsol": -1.36, "LDA": -1.42}, "thickness_coupling_kt2_percent": {"r²SCAN+rVV10": 9.1, "r²SCAN": 8.6, "PBEsol": 10.0, "LDA": 10.6}, "C33_GPa": {"r²SCAN+rVV10": 330, "r²SCAN": 330, "PBEsol": 303, "LDA": 317}, "C11_GPa": {"r²SCAN+rVV10": 368, "r²SCAN": 367, "PBEsol": 342, "LDA": 359}, "C12_GPa": {"r²SCAN+rVV10": 142, "r²SCAN": 139, "PBEsol": 137, "LDA": 146}, "C13_GPa": {"r²SCAN+rVV10": 117, "r²SCAN": 115, "PBEsol": 116, "LDA": 123}, "C44_GPa": {"r²SCAN+rVV10": 113, "r²SCAN": 113, "PBEsol": 103, "LDA": 107}, "sound_speed_along_c_km_per_s": {"r²SCAN+rVV10": 9.41, "r²SCAN": 9.41, "PBEsol": 9.1, "LDA": 9.21}, "gap_eV": {"r²SCAN+rVV10": 4.41, "r²SCAN": 4.42, "PBEsol": 3.71, "LDA": 3.97, "HSE06": 5.18}, "lattice_constants_A": {"r²SCAN+rVV10": [3.156, 5.009], "r²SCAN": [3.16, 5.017], "PBEsol": [3.165, 5.016], "LDA": [3.14, 4.974]}, "what_explains_them_in_r²SCAN+rVV10": {"c_over_a": 1.587, "mean_u": 0.3842, "least_and_most_buckling_of_a_column_A": [0.44, 0.63], "volume_per_cation_site_A3": 21.61, "density_g_per_cm3": 4.097, "by_element": {"Al": {"coordination": 4.0, "bond_A": 1.897, "bader_charge_e": 2.5, "born_charge_11_33_e": [2.56, 2.71], "shift_against_N_pm_per_MV_per_cm": 0.22, "shift_against_N_pm_per_percent_of_strain": 0.9}, "Lu": {"coordination": 4.0, "bond_A": 2.136, "bader_charge_e": 1.93, "born_charge_11_33_e": [2.82, 3.09], "shift_against_N_pm_per_MV_per_cm": 0.33, "shift_against_N_pm_per_percent_of_strain": 2.65}, "N": {"coordination": 3.9, "bond_A": 1.905, "bader_charge_e": -2.45, "born_charge_11_33_e": [-2.58, -2.74]}}, "mean_stress_in_the_plane_GPa": 0.0, "effective_polar_frequency_11_33_per_cm": [651, 582], "ions'_part_of_the_permittivity_33": {"linear": 5.32, "between fields of ±1 MV/cm": 5.31}, "with_the_ions_clamped": {"e33_C_per_m2": -0.45, "C33_GPa": 442}, "ions'_part_of_e33_C_per_m2": {"linear": 2.16, "between strains of ±0.5%": 2.16}}, "second_code": {"method": "VASP 6.6.1, in r²SCAN+rVV10 at 600 eV on a shifted 2×2×2 k-mesh, from its own forces, stresses and Berry phases at our DFT code's structure, with the ions free only along our DFT code's patterns of shifts", "ions'_part_of_the_permittivity_33": {"our DFT code": 5.32, "VASP": 5.19}, "e33_C_per_m2": {"our DFT code": 1.71, "VASP": 1.76}, "C33_GPa": {"our DFT code": 330, "VASP": 328}}}}, "changes": {"from": "AlN with Lu on 8.33% of the cation sites, stress-free", "the wurtzite phase's static permittivity along c": {"r²SCAN+rVV10": 0.0, "r²SCAN": 0.0, "PBEsol": 0.0, "LDA": 0.0, "methods_agree_on_the_sign": "too close to tell"}, "the wurtzite phase's e33, in C/m²": {"r²SCAN+rVV10": 0.0, "r²SCAN": 0.0, "PBEsol": 0.0, "LDA": 0.0, "methods_agree_on_the_sign": "too close to tell"}, "the wurtzite phase's d33 with its plane clamped, in pm/V": {"r²SCAN+rVV10": 0.0, "r²SCAN": 0.0, "PBEsol": 0.01, "LDA": 0.0, "methods_agree_on_the_sign": "too close to tell"}, "the wurtzite phase's thickness coupling kt², in %": {"r²SCAN+rVV10": 0.0, "r²SCAN": 0.0, "PBEsol": 0.0, "LDA": 0.1, "methods_agree_on_the_sign": "too close to tell"}, "the wurtzite phase's C33, in GPa": {"r²SCAN+rVV10": 0, "r²SCAN": 0, "PBEsol": 0, "LDA": 0, "methods_agree_on_the_sign": "too close to tell"}}, "r²SCAN+rVV10_structure_of_the_wurtzite_phase": {"cell_A": [[9.469, 0.0, 0.0], [0.0, 10.934, 0.0], [0.0, 0.0, 10.018]], "fractional_positions": {"Al": "0.9990 0.0021 0.0002; 0.1651 0.2503 0.9992; 0.0013 0.1666 0.2507; 0.1581 0.4147 0.2468; 0.9942 0.9994 0.5008; 0.1603 0.2518 0.5003; 0.9997 0.1671 0.7497; 0.1622 0.4182 0.7541; 0.9984 0.5008 0.9999; 0.1644 0.7496 0.0005; 0.0029 0.6673 0.2505; 0.1595 0.9157 0.2457; 0.9936 0.4982 0.5014; 0.1593 0.7536 0.5006; 0.0007 0.6657 0.7499; 0.1627 0.9164 0.7562; 0.3323 0.0002 0.0025; 0.5006 0.2467 0.0054; 0.3300 0.1718 0.2471; 0.5064 0.4084 0.2490; 0.5062 0.2448 0.4957; 0.3311 0.1616 0.7542; 0.3313 0.5015 0.0089; 0.4960 0.7526 0.9952; 0.3289 0.6776 0.2480; 0.5020 0.9197 0.2455; 0.5054 0.7535 0.5062; 0.3276 0.6711 0.7528; 0.5009 0.9173 0.7552; 0.6687 0.0004 0.9996; 0.8341 0.2489 0.0002; 0.6699 0.1637 0.2498; 0.8364 0.4107 0.2509; 0.6739 0.9973 0.5000; 0.8335 0.2485 0.4996; 0.6687 0.1600 0.7493; 0.8386 0.4155 0.7515; 0.6695 0.4958 0.0017; 0.8391 0.7533 0.9971; 0.8384 0.9206 0.2499; 0.6775 0.4990 0.5038; 0.8355 0.7507 0.5054; 0.6717 0.6698 0.7521; 0.8358 0.9174 0.7511", "Lu": "0.3326 0.9996 0.4920; 0.4996 0.4128 0.7478; 0.3298 0.5031 0.4814; 0.6667 0.6686 0.2446", "N": "0.0000 0.0047 0.1887; 0.1640 0.2510 0.1875; 0.9984 0.1638 0.4422; 0.1414 0.4085 0.4327; 0.0002 0.0015 0.6922; 0.1673 0.2507 0.6932; 0.0000 0.1672 0.9395; 0.1662 0.4175 0.9460; 0.9965 0.5018 0.1891; 0.1634 0.7501 0.1885; 0.9980 0.6634 0.4427; 0.1433 0.9106 0.4327; 0.9998 0.4994 0.6923; 0.1630 0.7536 0.6921; 0.0008 0.6656 0.9391; 0.1646 0.9166 0.9465; 0.3302 0.0027 0.1986; 0.5015 0.2436 0.1932; 0.3306 0.1883 0.4337; 0.5236 0.4081 0.4422; 0.3301 0.9956 0.7078; 0.4994 0.2259 0.6836; 0.3328 0.1673 0.9450; 0.4972 0.4155 0.9617; 0.3332 0.5017 0.2068; 0.4820 0.7614 0.1799; 0.3334 0.6944 0.4362; 0.5228 0.9098 0.4331; 0.3148 0.5101 0.6953; 0.4996 0.7505 0.6982; 0.3307 0.6665 0.9432; 0.5009 0.9196 0.9438; 0.6700 0.9995 0.1886; 0.8359 0.2465 0.1910; 0.6714 0.1614 0.4397; 0.8345 0.4134 0.4409; 0.6691 0.9953 0.6916; 0.8324 0.2491 0.6911; 0.6670 0.1668 0.9407; 0.8350 0.4145 0.9408; 0.6710 0.4815 0.1874; 0.8533 0.7611 0.1843; 0.6689 0.6654 0.4594; 0.8346 0.9143 0.4412; 0.6859 0.5078 0.6919; 0.8373 0.7529 0.6956; 0.6679 0.6667 0.9483; 0.8344 0.9188 0.9398"}}, "run_times": ["one phase's search with PET-MAD, and its r²SCAN+rVV10 relaxations in our DFT code (96 atoms): 211 s on 4 vCPUs (AMD EPYC).", "one phase's search with PET-MAD, and its r²SCAN+rVV10 relaxations in our DFT code (96 atoms): 113 s on 8 vCPUs (AMD EPYC).", "one phase's r²SCAN+rVV10 relaxations in our DFT code as a clamped film, with starts and steps from PET-MAD (96 atoms): 184 s on 8 vCPUs (Intel Xeon).", "r²SCAN+rVV10 relaxations and responses to fields and strains, for 1 phase, in our DFT code (96 atoms): 623 s on 16 vCPUs (Intel Xeon).", "the phases relaxed again in r²SCAN, in our DFT code, with steps from PET-MAD (96 atoms): 203 s on 8 vCPUs (Intel Xeon).", "r²SCAN relaxations and responses to fields and strains, for 1 phase, in our DFT code (96 atoms): 1,056 s on 16 vCPUs (Intel Xeon).", "the phases relaxed again in PBEsol, in our DFT code, with steps from PET-MAD (96 atoms): 152 s on 8 vCPUs (Intel Xeon).", "PBEsol relaxations and responses to fields and strains, for 1 phase, in our DFT code (96 atoms): 696 s on 16 vCPUs (Intel Xeon).", "the phases relaxed again in LDA, in our DFT code, with steps from PET-MAD (96 atoms): 158 s on 8 vCPUs (Intel Xeon).", "LDA relaxations and responses to fields and strains, for 1 phase, in our DFT code (96 atoms): 767 s on 16 vCPUs (Intel Xeon).", "HSE06 single points in our DFT code, with a search for lower electronic states (96 atoms): 134 s on 16 vCPUs (Intel Xeon)."]}